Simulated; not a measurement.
{"formula": "SrZr(PO4)2", "space_group": "P-1", "property": "point defect", "of": {"defect": "Sr on Zr's site"}, "method": {"name": "HSE06 supercell at one k-point, with the atoms held where r²SCAN left them after a search in PBEsol, and corrected for its size", "program": "VASP 6.6.1, with our DFT code for the band gap and the permittivities, and pydefect 0.10.1 for the correction", "known_error": "This sort of defect wasn't checked systematically, but donors' levels deeper than 0.1 eV were 0.3 eV from measured ones on average, and anion vacancies' 0.5 eV; it binds localised holes less deeply than our study in r²SCAN, by up to 2 eV in the widest gaps."}, "notes": ["Charges from 0 to −2 were calculated, in a supercell of 96 atoms whose images lie 10.8 Å apart. There, at one mean-value k-point, away from Γ, VASP relaxed nine defect structures with PBEsol, and then, with r²SCAN, the best at each charge that the defect held. A relaxation stops, often at its first step in the second functional, once it is predicted to gain under 4 meV more in the first or 8 meV in the second, and that gain is counted. One that runs out of steps may have up to 50 meV left. The size correction (after Kumagai and Oba) uses a static permittivity of 8.6 to 11.8 by axis.", "Only the nearest neighbours are listed, so longer bonds may be left out.", "The remaining notes are on the crystal's structure and ground state.", "The gap in r²SCAN is typically 20 to 30% too narrow, by our tests."], "caution": "Some of these results are doubtful; see the notes after them.", "values": {"host_band_gap_eV": 6.1, "stable_charges": [0, -1, -2], "further_charges_may_be_stable": true, "transition_levels": [{"charges": "0/-1", "above_valence_band_eV": null, "below_conduction_band_eV": null}, {"charges": "-1/-2", "above_valence_band_eV": 1.34, "below_conduction_band_eV": 4.75}]}, "structure": {"cell": {"a": 5.143, "b": 7.753, "c": 7.911, "alpha": 92.6, "beta": 95.97, "gamma": 90.35}, "sites": [["Sr", "2i", 0.1988, 0.0241, 0.2705], ["Zr", "2i", 0.1614, 0.5268, 0.2224], ["P", "2i", 0.2847, 0.2492, 0.872], ["P", "2i", 0.2995, 0.7098, 0.6251], ["O", "2i", 0.0617, 0.6858, 0.7281], ["O", "2i", 0.0878, 0.2574, 0.7091], ["O", "2i", 0.192, 0.4175, 0.9663], ["O", "2i", 0.2387, 0.0872, 0.961], ["O", "2i", 0.2697, 0.5803, 0.4732], ["O", "2i", 0.3105, 0.8971, 0.5778], ["O", "2i", 0.4301, 0.7266, 0.1679], ["O", "2i", 0.4518, 0.3335, 0.2594]], "relaxed_in": "r²SCAN", "starting_structure": "a calculated one from the Materials Project"}, "ground_state": {"method": "r²SCAN", "program": "our DFT code", "energy_above_hull_meV_per_atom": 5, "magnetic_order": "none"}, "notes_on_the_results": {"notes": ["VASP then ran HSE06 on two of the defect's structures and on the perfect cell, with the atoms held. Those are the states that were stable in r²SCAN or might become so, and the hybrid hasn't tested any other charge. The valence-band top is the perfect cell's highest level, moved by r²SCAN's step from its k-point to the true top, and the gap of 6.1 eV is HSE06's by our DFT code.", "As the Fermi level rises through the gap, the defect's charge goes from 0 to −1, then −2. (0/−1) isn't settled: at a charge of 0, a further hole may well be held like the one before it, but this method can't show by how much. (−1/−2) lies 1.34 eV above the valence-band top and 4.75 eV below the conduction-band bottom. It isn't known whether the defect can turn positive.", "Counting from the valence-band top, the study from r²SCAN's energies, in the same gap, has (0/−1) not settled; (−1/−2) at 2.24 eV. That study's energy at a charge of −1 isn't plain r²SCAN's, whose self-interaction tends to spread a carrier. The trapped hole's energy is taken from its orbital, as calculated in the same structure without that carrier.", "At a charge of −2, it has 7 O at 2.41 to 2.67 Å, where Zr had 7 O at 2.03 to 2.29 Å, and lies 0.3 Å off the site, and one O atom has moved 1.1 Å away from the defect's site. At a charge of −1, with one unpaired electron and 92% of the atoms' spin on two O, it has 7 O at 2.39 to 2.73 Å, where Zr had 7 O at 2.03 to 2.29 Å, and lies 0.3 Å off the site, and one O atom has moved 1.1 Å away from the defect's site.", "With self-interaction taken out, the study in r²SCAN traps a hole 2.24 eV from the valence-band top, at a charge of −1. Methods can differ by half an eV or more on such a carrier, even on one structure.", "HSE06 often makes so wide a gap too narrow, by a few tenths of an eV or, in the widest, by over 2 eV, so levels may lie further from one edge or both than is given, and one just inside the true gap may be missed."]}, "run_times": {"this_property": ["Our DFT code, r²SCAN single point (24 atoms, 36 k-points): 18 s on 4 vCPUs (Intel Xeon).", "Our DFT code, HSE06 single point with band energies (24 atoms, 16 k-points, bands at 2 k-points): 95 s on 16 vCPUs (AMD EPYC).", "Our DFT code, r²SCAN single point with band energies (24 atoms, 64 k-points, bands at 4 k-points): 11 s on 16 vCPUs (AMD EPYC).", "Our DFT code, r²SCAN DFPT Γ-point phonons, permittivity and Born charges with their ground state (24 atoms, 36 k-points, further k-points of its own for the field's response): 63 s on 16 vCPUs (AMD EPYC).", "pydefect, finite-size charge corrections, 20 runs: 2 to 3 s each on 4 vCPUs (AMD EPYC), summing to 51 s.", "Its runs, timed or not, include those on the perfect crystal, and the semilocal search for the defect's structures."]}}